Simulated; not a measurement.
{"formula": "CsBa2SnS4Cl", "space_group": "P2_1/c", "property": "an insulator's quasiparticle gap, as photoemission measures it", "method": {"name": "G₀W₀, starting from the crystal as relaxed in r²SCAN+rVV10", "program": "dft", "settings": {"start": "HSE06"}, "as_run": ["G₀W₀ from HSE06, by the DFT code, on the structure that r²SCAN+rVV10 relaxed in the DFT code, with the screening's full dependence on frequency and without spin–orbit coupling or phonons."], "by_quantity": ["band gap, least direct gap: G₀W₀ from HSE06"], "in_general": "One step of many-body perturbation theory corrects a starting functional's band edges for screened exchange and correlation. Excitons, phonons and spin–orbit coupling, which usually lower absorption edges, are left out. Started from r²SCAN it averaged 0.1 eV above 24 simple solids' measured gaps, and started from HSE06 0.3, scattering by 0.2. From r²SCAN, shallow filled d levels left gaps too narrow, by 1.4 eV in CuCl and 0.5 in ZnO, probably partly because our basis is incomplete. The DFT code calculates the quasiparticle levels. Our own scripts extrapolate them in plane waves and k-points, interpolate the corrections onto the crystal's denser bands, and for heavy atoms may estimate spin–orbit coupling from its effect in r²SCAN."}, "notes": ["G₀W₀ from HSE06, by the DFT code, on the structure that r²SCAN+rVV10 relaxed in the DFT code, with the screening's full dependence on frequency and without spin–orbit coupling or phonons."], "values": {"band_gap_by_G₀W₀_from_HSE06_in_eV": 4.7, "least_direct_gap_by_G₀W₀_from_HSE06_in_eV": 4.7, "excess_of_the_least_direct_gap_over_the_band_gap_by_G₀W₀_from_HSE06_in_eV": 0}, "structure": {"cell": {"a": 9.986, "b": 8.824, "c": 12.534, "beta": 90.74}, "sites": [["Cs", "4e", 0.0214, 0.0844, 0.328], ["Ba", "4e", 0.2473, 0.6032, 0.4769], ["Ba", "4e", 0.4798, 0.0936, 0.3219], ["Sn", "4e", 0.2576, 0.1883, 0.5995], ["S", "4e", 0.06, 0.1746, 0.0582], ["S", "4e", 0.2809, 0.1279, 0.7852], ["S", "4e", 0.2828, 0.5387, 0.9991], ["S", "4e", 0.4466, 0.1585, 0.0619], ["Cl", "4e", 0.2832, 0.6713, 0.7262]], "relaxed_in": "r²SCAN+rVV10", "starting_structure": "a measured one from the Crystallography Open Database"}, "notes_on_the_results": {"notes": ["Band gap by G₀W₀: 4.70 eV, direct, at Γ. Other k-points, in another valley or along a flat band, lie so near an edge in energy that whether the gap is direct is too close to tell. Taken at face value, the valence band is 0.04 eV lower at the zone-boundary point k = (0, 0.5, 0) than at Γ, and the conduction band is 0.06 eV higher at the zone-boundary point k = (0, 0.5, 0) than at Γ. In r²SCAN+rVV10 the conduction-band bottom is at a point near k = (0.01, 0.44, 0.07), where G₀W₀'s band is too near its own bottom to tell which is lower. Here k is in the reciprocal axes of the conventional cell.", "In HSE06, G₀W₀'s two edge states lie 3.77 eV apart. With bare exact exchange in place of HSE06's exchange and correlation they would lie 10.1 eV apart, so screening takes back 5.4 eV. The quasiparticles' weights Z are 0.79 at the top and 0.82 at the bottom.", "Convergence: 4 k-points, with the screening and the empty bands cut off at 100 eV, give an unconverged 4.69 eV. Extrapolating the mesh, from 2 and 4 points, changes that by −0.02 eV. Extrapolating the basis, by runs with harder PAW files and cutoffs of up to 260 eV on a coarser mesh, from r²SCAN, and by a remainder that is fitted to higher cutoffs in small cells, changes it by +0.03 eV. The numerical error is about ±0.06 eV, mostly from the basis.", "Spin–orbit coupling narrows r²SCAN's gap by 0.02 eV."], "on_the_method": {"caveats": ["The numerical error is about ±0.06 eV, mostly from the basis."], "uncertainty_of_the_calculation": {"band gap": "0.06 eV"}}}, "run_times": {"this_calculation": ["G₀W₀@HSE06 quasiparticle energies with their ground state (36 atoms, 2 k-points, 2,656 bands, 100 eV screening cutoff): 2.4 min on 16 vCPUs (Intel Xeon).", "G₀W₀@HSE06 quasiparticle energies with their ground state (36 atoms, 4 k-points, 2,656 bands, 100 eV screening cutoff): 2.6 min on 60 vCPUs (AMD EPYC).", "G₀W₀@r²SCAN quasiparticle energies with their ground state, 2 runs (36 atoms, 1 k-point): 39 s (2,656 bands, 100 eV screening cutoff) and 4.5 min (2,862 bands, 105 eV screening cutoff) on 16 vCPUs (Intel Xeon).", "G₀W₀@r²SCAN quasiparticle energies with their ground state, 2 runs (36 atoms, 1 k-point): 5.4 min (5,479 bands, 165 eV screening cutoff) and 11 min (10,678 bands, 260 eV screening cutoff) on 60 vCPUs (AMD EPYC).", "r²SCAN single point, 2 runs (36 atoms): 11 s (12 k-points) and 19 s (36 k-points) on 16 vCPUs (Intel Xeon).", "r²SCAN single point with band energies, 5 runs (36 atoms, 12 k-points): from 18 s (bands at 3 k-points) to 99 s (bands at 55 k-points) on 16 vCPUs (Intel Xeon), summing to 5.3 min.", "r²SCAN+SOC single point with band energies (36 atoms, 12 k-points, with a search for the band edges over many further k-points): 99 s on 16 vCPUs (Intel Xeon).", "Together these used 23 vCPU-hours."]}}